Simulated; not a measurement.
{"formula": "K2AgSb3O9", "space_group": "Pn-3", "property": "point defect", "of": {"defect": "K on Ag's site"}, "method": {"name": "r²SCAN supercell at one k-point, searched from several starting structures in PBEsol, corrected for its size, and set against HSE06's band edges", "program": "VASP 6.6.1, with our DFT code for the band edges and the permittivity, and pydefect 0.10.1 for the correction"}, "notes": ["O₂ is taken as no richer than at 1000 K and 1 bar, and all else is at 0 K.", "An electron that might trap itself beside it wasn't sought. Only the nearest neighbours are listed, so longer bonds may be left out. HSE06 often makes so wide a gap too narrow, by a few tenths of an eV or, in the widest, by over 2 eV, so levels may lie further from one edge or both than is given, and one just inside the true gap may be missed. The edges' error also passes into the formation energies of charged states, and of those with a shallow or localised carrier.", "The remaining notes are on the crystal's structure and ground state.", "r²SCAN puts Cu's and Ag's filled d levels too high, so such a compound's gap is typically 0.8 to 1.5 eV too narrow, and can close.", "With spin–orbit coupling a gap in r²SCAN is usually too narrow, so it needn't be nearer the real one than the gap without."], "caution": "Some of these results are doubtful; see the notes after them.", "structure": {"origin_choice": 2, "cell": {"a": 9.528}, "sites": [["K", "8e", 0.3976, 0.3976, 0.3976], ["Ag", "4b", 0, 0, 0], ["Sb", "12g", 0.0912, 0.75, 0.25], ["O", "12f", 0.612, 0.25, 0.25], ["O", "24h", 0.0393, 0.0897, 0.7506]], "relaxed_in": "r²SCAN", "starting_structure": "a guess, made by putting other elements into another crystal's structure, and relaxing or resizing it with learned potentials"}, "values": {"host_band_gap_eV": 2.92, "stable_charges": [0], "transition_levels": [], "formation_energy_with_fermi_level_at_valence_band_top_eV": {"0": 0.12}, "formation_energy_with_fermi_level_in_mid_gap_eV": 0.12, "growth_for_these_energies": {"favours_the_defect": "most", "chemical_potentials_from_elements_at_0_K_eV": {"K": -3.12, "Ag": 0.0}, "in_equilibrium_with": ["solid KSbO₃ from the Materials Project"]}, "opposite_growth": {"chemical_potentials_from_elements_at_0_K_eV": {"K": -3.16, "Ag": 0.0}, "in_equilibrium_with": ["elemental Ag", "O₂ gas at 1000 K and 1 bar", "solid KSb₅O₁₃ from the Materials Project"], "adds_to_formation_energy_eV": 0.04}}, "ground_state": {"method": "r²SCAN", "program": "our DFT code", "energy_above_hull_meV_per_atom": 0, "magnetic_order": "none"}, "notes_on_the_results": {"notes": ["Charges from +2 to −2 were calculated, in a supercell of 60 atoms whose images lie 9.5 Å apart. There, at one mean-value k-point, away from Γ, VASP relaxed 15 defect structures with PBEsol, and then, with r²SCAN, the best at each charge that the defect held. A relaxation stops, often at its first step in the second functional, once it is predicted to gain under 4 meV more in the first or 8 meV in the second, and that gain is counted. One that runs out of steps may have up to 50 meV left. The size correction (after Kumagai and Oba) uses a static permittivity of 9.4.", "Aligned by the mean electrostatic potential, HSE06's valence-band top lies 0.93 eV below r²SCAN's, and its conduction-band bottom 0.31 eV above r²SCAN's, whose gap is 1.67 eV with the supercell's settings. These values leave out spin–orbit coupling, which narrows the ground state's gap by 0.10 eV. Unless it is said below, a deep level stays put while those edges move, so its depth changes by that edge's shift.", "At a charge of 0, it has 6 O at 2.65 Å, where Ag had 6 O at 2.55 Å. At a charge of +1 the defect has the localised hole. 68% of its orbital is on one Ag, with 26% in all on four O nearby. The Ag's 6 bonds to O, of 2.53 to 2.56 Å, change by between −0.22 and +0.08 Å.", "The following capture's numbers are only for information, and aren't settled, since the energy of one of its two charges isn't. At a charge of +1 the defect can capture an electron from the conduction-band bottom, which frees 2.01 eV. The atoms then move, by 2.6 amu^½ Å in mass-weighted distance, and give 0.93 eV to phonons, so the emission peaks at 1.08 eV. Of that relaxation, 0.30 eV is the correction for the cell's size, mostly for the ions' polarisation beyond it. The motion and its forces are only those within the cell. By the forces that set off that motion, the phonons' mean energy is 54 meV, and so the Huang–Rhys factor is 17. That makes the band 0.53 eV wide at half its height in the cold, and 0.60 eV at 300 K. The two states' parabolas cross 0.32 eV up, which is the classical barrier to capture without light. Any error in HSE06's gap passes into these energies.", "A hole traps itself beside it by 0.91 eV, and in the perfect crystal by 0.88 eV, so the defect hardly binds it, and the energy and levels at a charge of +1 aren't counted.", "These numbers aren't settled, and are only for information. With the Fermi level at the valence-band top, the formation energy came out at 2.18 eV at a charge of +2 and −0.78 eV at +1. A localised carrier's energy is from an orbital of the distorted cell without it, and moves with its band edge from r²SCAN to HSE06. Counted from the valence-band top, the runs put the level (+1/0) at 0.91 eV.", "The remaining notes are on the crystal's structure and ground state.", "The ground state's band edges weren't searched for again with spin–orbit coupling, so its gap with that may be too wide."], "on_the_method": {"known_error": "This sort of defect wasn't checked systematically, but donors' levels deeper than 0.1 eV were 0.4 eV from measured ones on average, and anion vacancies' 0.6 eV; formation energies were 0.5 eV off for Schottky and Frenkel pairs, nearly all in halides, and a like calculation of neutral oxygen vacancies was 0.8 eV off."}}, "run_times": {"this_property": ["Our DFT code, r²SCAN single point (60 atoms, 3×3×3 k-mesh): 11 s on 16 vCPUs (Intel Xeon).", "Our DFT code, HSE06 single point (60 atoms, 2×2×2 k-mesh): 3.0 min on 32 vCPUs (Intel Xeon).", "Our DFT code, r²SCAN single point with band energies (60 atoms, 3×3×3 k-mesh, bands at 4 k-points): 13 s on 16 vCPUs (Intel Xeon).", "Our DFT code, r²SCAN DFPT Γ-point phonons, permittivity and Born charges with their ground state (60 atoms, 3×3×3 k-mesh, further k-points of its own for the field's response): 6.6 min on 16 vCPUs (Intel Xeon).", "pydefect, finite-size charge corrections, 17 runs: 2 to 4 s each on 4 vCPUs (Intel Xeon), summing to 38 s.", "Its runs, timed or not, include those on the perfect crystal, and any on an element, but not those behind its hull of competing phases."]}}